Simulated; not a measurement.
{"material": "amorphous Sb₈Te₈₂Se₁₀", "family": "selector and phase-change alloys", "design": {"base": "Te", "second": "Sb", "second_percent": 8, "third": "Se", "third_percent": 10, "fourth": null, "fourth_percent": 0}, "nominal_atomic_percent": {"Sb": 8.0, "Se": 10.0, "Te": 82.0}, "method": "One cell of this glass, which learned potentials quenched from the melt and DFT then relaxed. One cell's values scatter about the glass's. The melts were cooled under a load, which was chosen to bring six trial glasses near their measured densities. So fast a quench leaves more disorder than a real glass has, and the composition may really crystallise or unmix. VASP then calculated the cells in r²SCAN+rVV10 at one k-point, without spin. A cell counts as relaxed if no force is over 0.15 eV/Å. A learned potential proposes how the ions follow a strain or a field, and directions in which it slides are pinned. That can leave one cell's modulus a fifth too high. The moduli are Voigt's averages, an upper bound. Neighbours are counted within 0.4 Å of the sum of their covalent radii but not across four-membered rings, and their means are over the atoms. The mean bond length averages each kind of bond's median. The formation energy is from the elements' crystals and molecules, whose runs had their own cutoff and k-meshes, with no correction. The electrons' responses are plain r²SCAN's. The spectrum is of independent electrons on a finer mesh, with the empty bands raised by HSE06's shift. Tauc's line is fitted where α is 100,000 to 400,000 per cm. The index is at 1550 nm, from that spectrum alone. The index leaves out the defects' absorption, below the Tauc gap or under 0.25 eV in r²SCAN. A nearly gapless cell's index can be a fifth from the others'.", "check_against_measurements": {"summary": "Against measurements on chalcogenide films and glasses, this method's mean error, and its root-mean-square error in a change, were: density 3% low and 4% (32 cases, and 1 with no value); Young's modulus 14% low and 20% (32 cases); index 7% high and 11% (18 cases); dielectric constant κ 4% high and 24% (8 cases, and 2 with no value); Tauc gap 22% low and 29% (27 cases). Over amorphous materials of all sorts, they were 1% high and 2% for 50 bond lengths, and 1% high and 13% for 53 coordination numbers. Between like materials the Tauc gap did no better than predicting no change. There were too few cases to judge dielectric constant κ. No formation energy or thermal conductivity was compared.", "properties": {"density": {"bar": "met", "least_change_taken_as_resolved": "10%"}, "Young's modulus": {"bar": "missed, with an error in a change of 20%, against a bar of 13% and 44% for predicting no change", "least_change_taken_as_resolved": "22%"}, "refractive index": {"bar": "missed, with an error in a change of 11%, against a bar of 3.5% and 22% for predicting no change", "least_change_taken_as_resolved": "13%"}, "mean bond length": {"bar": "missed, with an error in a change of 2.7% among films, against a bar of 2% and 22% for predicting no change", "least_change_taken_as_resolved": "4%"}, "mean coordination number": {"bar": "missed, with an error in a change of 13% (15% among films), against a bar of 10% and 69% for predicting no change", "least_change_taken_as_resolved": "17%"}}, "failed": {"Tauc gap, between like materials": "an error in a change of 29%, against a bar of 9% and 24% for predicting no change"}}, "atoms_in_the_cell": {"Sb": 8, "Se": 10, "Te": 82}, "density_g_per_cm3": 5.633, "youngs_modulus_gpa": 18.363, "mean_coordination": 2.42, "mean_bond_length_angstrom": 2.818, "formation_energy_ev_per_atom": 0.087, "bulk_modulus_gpa": 14.745, "shear_modulus_gpa": 7.104, "failures": [], "structure_from_the_learned_potential": {"cubic_cell_side_angstrom": 15.106, "positions_angstrom": {"Sb": [[0.429, 11.748, 14.714], [5.41, 11.04, 0.582], [4.662, 0.165, 8.761], [11.877, 13.02, 13.259], [2.1, 14.411, 11.836], [9.239, 12.834, 10.283], [13.978, 8.078, 5.501], [12.906, 4.147, 12.313]], "Se": [[10.716, 14.62, 11.507], [11.856, 8.845, 6.864], [9.535, 2.531, 12.585], [8.184, 12.521, 13.039], [15.099, 2.949, 11.615], [12.841, 8.303, 3.21], [3.822, 13.264, 10.253], [12.5, 2.83, 3.893], [6.53, 8.868, 1.454], [13.354, 15.084, 14.047]], "Te": [[1.842, 6.384, 11.119], [1.546, 9.18, 13.508], [13.173, 13.953, 7.741], [0.856, 13.744, 8.151], [4.01, 8.684, 14.745], [8.761, 0.178, 0.538], [3.953, 8.558, 7.7], [5.263, 4.595, 5.587], [0.273, 2.252, 2.863], [7.349, 5.948, 2.673], [0.454, 0.493, 5.079], [13.885, 3.399, 0.138], [1.534, 5.806, 4.496], [1.805, 0.872, 1.023], [13.358, 1.5, 8.376], [6.371, 2.891, 7.454], [10.187, 1.663, 6.722], [2.922, 2.116, 9.91], [2.373, 10.498, 11.228], [8.609, 12.225, 0.8], [1.422, 10.506, 1.942], [5.808, 10.768, 4.104], [14.24, 6.593, 12.328], [8.369, 8.637, 13.04], [8.407, 12.061, 3.713], [13.654, 11.894, 11.429], [9.996, 13.228, 7.503], [13.978, 11.42, 5.258], [12.177, 12.053, 2.593], [6.127, 11.699, 8.345], [9.546, 0.54, 3.197], [3.685, 13.988, 3.249], [0.086, 5.786, 8.39], [5.989, 3.938, 0.143], [11.066, 5.028, 4.22], [12.455, 7.837, 9.172], [12.048, 9.518, 14.894], [3.781, 1.378, 12.839], [3.102, 9.405, 4.87], [10.367, 5.718, 14.938], [7.947, 15.082, 6.901], [11.243, 7.833, 12.871], [9.669, 2.585, 9.996], [1.845, 2.769, 7.312], [3.837, 7.094, 3.539], [0.933, 12.675, 3.642], [9.054, 4.143, 6.054], [0.984, 8.607, 9.564], [11.777, 4.327, 9.497], [9.893, 6.847, 9.65], [8.924, 7.225, 4.596], [7.943, 10.032, 7.168], [6.047, 3.807, 11.304], [0.867, 11.125, 7.302], [6.234, 10.8, 12.966], [8.357, 4.767, 13.04], [13.687, 0.881, 11.1], [13.716, 5.228, 6.033], [6.021, 2.122, 3.171], [2.879, 13.022, 14.199], [5.942, 14.893, 1.684], [11.188, 10.776, 10.486], [4.892, 12.867, 5.669], [14.595, 14.139, 1.153], [0.714, 6.702, 1.786], [6.376, 7.647, 6.584], [13.154, 5.827, 1.283], [4.784, 7.786, 10.504], [11.748, 14.157, 4.302], [4.51, 5.268, 13.194], [2.896, 5.395, 7.265], [3.185, 1.096, 5.243], [1.988, 5.087, 14.996], [6.303, 5.776, 9.309], [9.196, 9.265, 0.73], [6.137, 14.909, 12.929], [7.055, 0.304, 10.304], [3.698, 3.423, 1.766], [8.405, 9.305, 10.079], [10.511, 9.928, 3.678], [11.758, 2.026, 1.567], [9.212, 3.996, 1.872]]}}, "structure_relaxed_by_dft": {"cubic_cell_side_angstrom": 15.333, "positions_angstrom": {"Sb": [[0.519, 11.779, 15.154], [5.231, 11.145, 0.649], [4.641, 0.055, 8.987], [12.614, 13.267, 13.513], [2.043, 14.629, 12.072], [9.755, 13.02, 10.49], [14.116, 8.246, 5.286], [12.886, 4.331, 12.245]], "Se": [[11.094, 14.795, 11.927], [11.977, 8.868, 6.67], [9.673, 2.624, 12.823], [8.434, 12.542, 13.313], [15.219, 3.361, 11.629], [13.045, 8.641, 2.978], [3.723, 13.428, 10.418], [12.524, 2.699, 3.759], [6.315, 9.13, 1.79], [14.389, 15.119, 14.159]], "Te": [[1.246, 6.233, 10.711], [1.589, 9.042, 13.676], [13.553, 14.219, 7.69], [0.955, 14.092, 8.284], [3.97, 8.721, 15.118], [9.076, 15.284, 0.548], [4.338, 8.697, 8.12], [5.146, 4.923, 5.793], [0.207, 2.214, 2.816], [7.443, 6.065, 2.723], [0.547, 0.7, 5.173], [13.93, 3.424, 0.007], [1.531, 5.962, 4.227], [1.97, 0.888, 1.146], [13.507, 1.44, 8.645], [6.314, 2.853, 7.366], [10.235, 1.92, 7.061], [3.033, 2.169, 10.104], [2.604, 10.237, 11.402], [8.619, 12.367, 0.876], [1.857, 10.726, 2.145], [5.948, 11.032, 4.472], [13.824, 7.085, 12.094], [7.7, 8.544, 13.533], [8.531, 12.131, 3.784], [14.181, 12.35, 11.411], [10.377, 13.593, 7.712], [14.357, 11.62, 5.433], [12.441, 12.125, 2.982], [6.399, 11.866, 8.76], [9.473, 0.239, 3.253], [3.94, 14.364, 3.815], [14.677, 5.887, 8.331], [5.911, 3.909, 0.149], [11.088, 4.929, 4.211], [12.82, 8.01, 9.037], [11.744, 9.678, 14.958], [3.909, 1.24, 13.067], [3.166, 9.551, 5.35], [10.43, 5.797, 15.173], [8.261, 15.245, 6.863], [11.18, 7.942, 12.876], [9.65, 2.475, 10.208], [1.857, 3.12, 7.662], [3.889, 7.341, 3.812], [1.077, 12.793, 3.858], [8.673, 3.959, 6.032], [1.07, 8.824, 9.552], [11.721, 4.241, 9.514], [10.077, 6.852, 9.612], [9.087, 7.4, 4.582], [8.166, 10.315, 7.389], [6.242, 3.867, 11.424], [1.181, 11.443, 7.479], [6.433, 10.993, 13.19], [8.32, 4.746, 13.318], [13.708, 1.218, 11.426], [13.644, 5.372, 5.649], [6.068, 2.421, 3.06], [2.879, 12.991, 14.24], [6.058, 15.184, 2.115], [11.836, 11.035, 10.531], [5.26, 13.146, 6.181], [15.076, 14.217, 1.282], [0.652, 6.701, 1.657], [6.621, 7.832, 6.812], [13.205, 5.953, 0.948], [5.339, 7.888, 10.817], [11.938, 14.599, 4.141], [4.461, 5.252, 13.336], [3.155, 5.637, 7.629], [3.227, 1.321, 5.537], [1.959, 5.07, 15.024], [6.915, 5.95, 9.604], [9.051, 9.251, 0.63], [6.163, 14.9, 13.099], [7.064, 0.161, 10.535], [3.604, 3.502, 1.713], [9.035, 9.534, 9.95], [10.577, 9.886, 3.635], [11.89, 2.027, 1.376], [9.321, 4.109, 1.907]]}}, "run_times": ["melt and quench on a learned NEP in LAMMPS, and an anneal on PET-MAD-S 1.6, 6 runs (100 atoms): 647 to 1,636 s each on 4 vCPUs (AMD EPYC, Intel Xeon).", "r²SCAN+rVV10 relaxation in VASP, 6 runs (100 atoms): 964 to 2,882 s each on 16 vCPUs (AMD EPYC, Intel Xeon).", "a step, with no result, 4 runs: 64 to 170 s each on 16 vCPUs (AMD EPYC, Intel Xeon).", "r²SCAN+rVV10 elastic constants in VASP, 5 runs (100 atoms): 952 to 2,715 s each on 16 vCPUs (AMD EPYC, Intel Xeon).", "HSE06 levels in VASP, 4 runs (100 atoms): 190 to 353 s each on 16 vCPUs (AMD EPYC, Intel Xeon).", "r²SCAN optical spectrum in VASP, 4 runs (100 atoms): 480 to 663 s each on 16 vCPUs (AMD EPYC, Intel Xeon).", "r²SCAN+rVV10 elastic constants in VASP, with no result: 329 s on 16 vCPUs (AMD EPYC)."]}